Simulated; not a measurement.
{"formula": "Y3Au7Ga4", "space_group": "C2/m", "property": "electric field gradients and quadrupole couplings", "method": {"name": "r²SCAN", "program": "dft", "known_error": "These runs use's own PAW data, which differ from the ground state's."}, "notes": ["The gradients are for atoms at rest. Vzz is the tensor's principal value of largest size. A coupling is the size of eQVzz/h, for the isotope's tabulated quadrupole moment Q (Stone, IAEA, INDC(NDS)-0833, 2021). A site's number counts its element's sites in the structure's order.", "Spin–orbit coupling is left out, which can move the gradients at and beside Au. In our tests it moved some heavy elements' by next to nothing, and Bi's in Bi₂Se₃ by over half."], "caution": "Some of these results are doubtful; see the notes after them.", "structure": {"cell": {"a": 16.202, "b": 4.34, "c": 9.359, "beta": 124.33}, "sites": [["Y", "2a", 0, 0, 0], ["Y", "4i", 0.3184, 0, 0.3247], ["Au", "2c", 0, 0, 0.5], ["Au", "4i", 0.1407, 0, 0.4021], ["Au", "4i", 0.3146, 0, 0.9548], ["Au", "4i", 0.4997, 0, 0.7309], ["Ga", "4i", 0.1246, 0, 0.8413], ["Ga", "4i", 0.324, 0, 0.6947]], "relaxed_in": "r²SCAN", "starting_structure": "a calculated one from the Alexandria database"}, "values": {"sites": {"Y1": {"Vzz_1e21_V_per_m2": -5.95, "asymmetry": 0.84}, "Y2": {"Vzz_1e21_V_per_m2": -3.24, "asymmetry": 0.65}, "Au1": {"Vzz_1e21_V_per_m2": -12.5, "asymmetry": 0.8, "Vzz_axis": "at 30° to its shortest bond (to Ga)", "isotope": "197Au", "quadrupole_coupling_size_MHz": 165, "highest_NQR_line_MHz": 91.0}, "Au2": {"Vzz_1e21_V_per_m2": 7.8, "asymmetry": 0.85, "Vzz_axis": "at 81° to its shortest bond (to Ga)", "isotope": "197Au", "quadrupole_coupling_size_MHz": 103, "highest_NQR_line_MHz": 57.5}, "Au3": {"Vzz_1e21_V_per_m2": -16.7, "asymmetry": 0.08, "Vzz_axis": "at 53° to its shortest bond (to Ga)", "isotope": "197Au", "quadrupole_coupling_size_MHz": 220, "highest_NQR_line_MHz": 110}, "Au4": {"Vzz_1e21_V_per_m2": -14.8, "asymmetry": 0.9, "Vzz_axis": "at 34° to its shortest bond (to Ga)", "isotope": "197Au", "quadrupole_coupling_size_MHz": 196, "highest_NQR_line_MHz": 111}, "Ga1": {"Vzz_1e21_V_per_m2": 2.1, "asymmetry": 0.66, "isotope": "69Ga", "quadrupole_coupling_size_MHz": 8.67, "highest_NQR_line_MHz": 4.64}, "Ga2": {"Vzz_1e21_V_per_m2": 5.56, "asymmetry": 0.14, "isotope": "69Ga", "quadrupole_coupling_size_MHz": 23.0, "highest_NQR_line_MHz": 11.5}}}, "ground_state": {"method": "r²SCAN", "program": "dft", "energy_above_hull_meV_per_atom": 14, "magnetic_order": "none"}, "notes_on_the_results": {"notes": ["At Au1, a coarser mesh of k-points changes the gradient by 6%.", "At Au2, a coarser mesh of k-points changes the gradient by 5%.", "By Löwdin's projections in the DFT code, Au1's d orbitals hold 9.63 electrons, and dxy + dx²−y² − (dxz + dyz)/2 − dz² is +0.07, with z along the axis of Vzz; Au3's d orbitals hold 9.58 electrons, and dxy + dx²−y² − (dxz + dyz)/2 − dz² is +0.03, with z along the axis of Vzz; Au4's d orbitals hold 9.62 electrons, and dxy + dx²−y² − (dxz + dyz)/2 − dz² is +0.03, with z along the axis of Vzz. These counts move charge from anions to cations, so they compare only between sites with like neighbours, and to about 0.03 electron. A positive imbalance makes Vzz more positive, but uneven p orbitals, which aren't counted, often outweigh it.", "The gradient at Au1, Au2, Au3 and Au4 is less sure than the known error says. Those of linear gold(I) were 11 to 38% too small, and those of square-planar gold(III) up to 1.9 mm/s off, most of all where the measured one is near zero.", "At Y1, Y2, Ga1 and Ga2, a coarser mesh of k-points may change the gradient by up to a quarter, or by 0.04 × 10²¹ V/m² where it is small.", "Where the asymmetry is near 1, Vzz's sign and axis say little."]}, "run_times": {"this_property": ["r²SCAN single point with electric field gradients (14 atoms, 675 k-points): 60 s on 16 vCPUs (Intel Xeon).", "r²SCAN single point with electric field gradients on a coarser k-mesh as a check (14 atoms, 324 k-points): 2.2 min on 4 vCPUs (Intel Xeon).", "r²SCAN single point (14 atoms, 324 k-points): 25 s on 16 vCPUs (AMD EPYC).", "Together these used 31 vCPU-minutes."]}}